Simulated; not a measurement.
{"formula": "Li2CdSiS4", "space_group": "Pmn2_1", "property": "point defect", "of": {"defect": "Si vacancy"}, "method": {"name": "HSE06 supercell at one k-point, with the atoms held where r²SCAN left them after a search in PBEsol, and corrected for its size", "program": "VASP 6.6.1, with our DFT code for the band gap and the permittivities, and pydefect 0.10.1 for the correction"}, "notes": ["Charges from +4 to −4 were calculated, in a supercell of 64 atoms whose images lie 12.0 Å apart. There, at one mean-value k-point, away from Γ, VASP relaxed 58 defect structures with PBEsol, and then, with r²SCAN, the best at each charge that the defect held. A relaxation stops, often at its first step in the second functional, once it is predicted to gain under 4 meV more in the first or 8 meV in the second, and that gain is counted. One that runs out of steps may have up to 50 meV left. The size correction (after Kumagai and Oba) uses a static permittivity of 6.3 to 8.1 by axis.", "The remaining notes are on the crystal's structure and ground state.", "The gap in r²SCAN is typically 20 to 30% too narrow, by our tests."], "caution": "Some of these results are doubtful; see the notes after them.", "structure": {"cell": {"a": 7.662, "b": 6.801, "c": 6.342}, "sites": [["Li", "4b", 0.2457, 0.1702, 0], ["Cd", "2a", 0, 0.3554, 0.4998], ["Si", "2a", 0, 0.6756, 1.0006], ["S", "2a", 0, 0.3761, 0.903], ["S", "2a", 0, 0.6947, 0.3361], ["S", "4b", 0.223, 0.8282, 0.8825]], "relaxed_in": "r²SCAN", "starting_structure": "a calculated one from the Open Quantum Materials Database"}, "values": {"host_band_gap_eV": 3.87, "stable_charges": [2, 0, -2, -4], "further_charges_may_be_stable": true, "transition_levels": [{"charges": "+2/0", "above_valence_band_eV": 1.59, "below_conduction_band_eV": 2.28}, {"charges": "0/-2", "above_valence_band_eV": 1.95, "below_conduction_band_eV": 1.91}, {"charges": "-2/-4", "above_valence_band_eV": 3.7, "below_conduction_band_eV": 0.17}]}, "ground_state": {"method": "r²SCAN", "program": "our DFT code", "energy_above_hull_meV_per_atom": 0, "magnetic_order": "none"}, "notes_on_the_results": {"notes": ["VASP then ran HSE06 on eight of the defect's structures and on the perfect cell, with the atoms held. Those are the states that were stable in r²SCAN or might become so, and the hybrid hasn't tested any other charge. The valence-band top is the perfect cell's highest level, moved by r²SCAN's step from its k-point to the true top, and the gap of 3.9 eV is HSE06's by our DFT code.", "As the Fermi level rises through the gap, the defect's charge goes from +2 to 0, then −2, then −4. (+2/0) lies 1.59 eV above the valence-band top and 2.28 eV below the conduction-band bottom. It takes more than one electron at once, but there the charge +1 lies 0.02 eV higher, so near that a negative U isn't shown. (0/−2) lies 1.95 eV above the valence-band top and 1.91 eV below the conduction-band bottom. It takes more than one electron at once (negative U), and there the charge −1 lies 0.54 eV higher. (−2/−4) lies 3.70 eV above the valence-band top and 0.17 eV below the conduction-band bottom. It takes more than one electron at once (negative U), and there the charge −3 lies 0.28 eV higher.", "Counting from the valence-band top, the study from r²SCAN's energies, in the same gap, has (+2/+1) at 1.39 eV; (+1/0) at 1.57 eV; (0/−2) at 1.84 eV; (−2/−4) at 3.65 eV.", "At a charge of −4, one Cd atom nearby moves 3.5 Å, into the empty site, and then has 4 S at 2.42 to 2.58 Å. At a charge of −2, one Cd atom nearby moves 2.1 Å towards the site, and then has 5 S at 2.60 to 2.83 Å and 1 Li at 3.06 Å, while one other Cd atom moves 2.1 Å towards the site, and two S have formed a bond of 2.10 Å. At a charge of 0, one S atom nearby moves 1.8 Å towards the site, and then has 2 S at 2.07 Å. At a charge of +2, one S atom nearby moves 1.7 Å towards the site, and then has 2 S at 2.01 to 2.07 Å, while one other S atom moves 1.6 Å towards the site, and 4 atoms have between them formed 3 S–S bonds of 2.01 to 2.08 Å.", "At a charge of −2 or above, the vacancy's holes can bond the anions around it in many ways. So further starting structures brought those anions together, or moved one towards the empty site. The most promising new structures, if any, were also relaxed in r²SCAN, and count where it finds them clearly lower. A still lower one isn't ruled out. That near the conduction-band bottom, and at so high a charge, (−2/−4) may not lie in the gap at all, given the error of the correction for the cell's size.", "At a charge of −4 it has in effect become Cd on Si's site beside a vacancy of Cd. No barrier to that change was calculated, so a plain vacancy may persist, with other levels. Only the nearest neighbours are listed, so longer bonds may be left out.", "The study in r²SCAN has these doubts, which the hybrid hasn't tested. With the Fermi level at the conduction-band bottom, Li on Si's site and a distant vacancy of Li together cost 1.1 eV less, so there this vacancy may turn into such a pair.", "HSE06 often makes so wide a gap too narrow, by a few tenths of an eV or, in the widest, by over 2 eV, so levels may lie further from one edge or both than is given, and one just inside the true gap may be missed."], "on_the_method": {"known_error": "This sort of defect wasn't checked systematically, but donors' levels deeper than 0.1 eV were 0.3 eV from measured ones on average, and anion vacancies' 0.5 eV."}}, "run_times": {"this_property": ["Our DFT code, r²SCAN single point (16 atoms, 36 k-points): 9 s on 4 vCPUs (AMD EPYC 9R45).", "Our DFT code, HSE06 single point with band energies (16 atoms, 3×3×3 k-mesh, bands at 2 k-points): 56 s on 16 vCPUs (AMD EPYC).", "Our DFT code, r²SCAN single point with band energies (16 atoms, 64 k-points, bands at 4 k-points): 23 s on 4 vCPUs (AMD EPYC).", "Our DFT code, r²SCAN DFPT Γ-point phonons, permittivity and Born charges with their ground state (16 atoms, 36 k-points, further k-points of its own for the field's response): 6 s on one H100 GPU.", "pydefect, finite-size charge corrections, 62 runs: 2 to 3 s each on 4 vCPUs, summing to 2.4 min.", "Its runs, timed or not, include those on the perfect crystal, and the semilocal search for the defect's structures."]}}